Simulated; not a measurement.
{"formula": "Sc2MnRh3", "space_group": "P-3m1", "property": "magnetic moments under pressure", "method": {"name": "r²SCAN, from cells of slightly less and more volume with the shape and atoms relaxed, at 0 K", "program": "dft", "known_error": "In our tests of r²SCAN on three strongly magnetic metals, the net moment's fall with pressure was within 12% of the measured one in two of them, but three times too small in YFe₂, and in 29 crystals whose d ln m/d ln V was 1 or more, another meta-GGA found no magnetic order in half, and typically differed by a factor of two in the rest."}, "notes": ["The remaining notes are on the crystal's structure and ground state.", "r²SCAN can give a metal moments that are too large, or that the real one lacks, and can choose the wrong order."], "structure": {"cell": {"a": 4.461, "c": 5.444}, "sites": [["Sc", "2d", "1/3", "2/3", 0.3205], ["Mn", "1a", 0, 0, 0], ["Rh", "1b", 0, 0, 0.5], ["Rh", "2d", "1/3", "2/3", 0.8309]], "relaxed_in": "r²SCAN", "starting_structure": "a guess, made by putting other elements into another crystal's structure, and relaxing or resizing it with learned potentials"}, "values": {"log_moment_slope_with_log_volume": 0.37, "hydrostatic_bulk_modulus_GPa": 157}, "ground_state": {"method": "r²SCAN", "program": "dft", "energy_above_hull_meV_per_atom": 0, "magnetic_order": "ferromagnetic"}, "notes_on_the_results": {"notes": ["With 2% less and more volume (steps of 0.02 in ln V), and the shape and atoms relaxed, in the same magnetic order, the pressure changes by +3.27 and −2.99 GPa, which is a bulk modulus of 157 GPa. Each 1% of volume changes a by 0.33% and c by 0.33%.", "The integral of the spin density's size, which is 0.94 μB per atom, changes by −0.74% when squeezed and by +0.74% when stretched, so d ln m/d ln V is 0.37. The net moment changes by −0.011 and +0.012 μB per formula unit."]}, "run_times": {"this_property": ["r²SCAN relaxation in a fixed cell, 5 runs (6 atoms, 972 k-points, spin-polarised): from 4 s (1 step) to 15 s (4 steps) on 16 vCPUs, summing to 49 s."]}}